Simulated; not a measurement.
{"reaction": "WH6 + NH3 → WH5(NH2) + H2", "what": "Exchange of H in tungsten hexahydride with NH3, in the gas", "ligands": {"NH2": "amido"}, "about": "Each species is calculated as one uncharged molecule in vacuum, in its lowest form found, whatever its form in a real solid, liquid or vapour. Molecules are chosen to fill series, and some have never been made.", "series": ["Exchange of X in WX6 with NH3, in the gas"], "method": {"program": "The DFT code, in Gaussian basis sets, with all electrons and scalar relativity (X2C).", "structures": "Shapes, conformers and spins were searched with the learned potential OrbMol-v2. The lowest few of each spin were then relaxed in PBE0-D3(BJ), which also gave the harmonic vibrations. That used x2c-TZVPPall on C and H, and the energies' basis on other atoms.", "energies": "Single points on those structures, each with a search for lower electronic states, in x2c-TZVPPall (quadruple zeta from K on) with added diffuse functions, and with no counterpoise correction. Open shells are unrestricted, and so is a singlet where that lowers it. Each species has the spin that is lowest in ωB97M-V, which is the main method. ωB97M(2) is a double hybrid.", "CCSD(T)": "On restricted Hartree–Fock orbitals, in x2c-TZVPPall, plus MP2's change on going to x2c-QZVPPall with added diffuse functions. Hf to Hg instead have cc-pwCVTZ-PP and cc-pwCVQZ-PP, with core potentials. The valence is correlated, with any shells just under it, and the rest is frozen. It isn't extrapolated to a complete basis.", "thermal_terms": "An ideal gas at 1 bar, of rigid rotors with PBE0-D3(BJ)'s unscaled harmonic vibrations. The entropy of modes under about 100 cm⁻¹ is damped by Grimme's formula. Only one conformer counts, so entropies and free energies of floppy molecules are rough. All the methods share these terms, and the spin–orbit shift.", "charges_and_bond_orders": "Intrinsic charges and spin populations come from the DFT code's own form of intrinsic atomic orbitals, and bond orders are Wiberg–Mayer indices in similar orbitals.", "spin_orbit_coupling": "Its shift is that of self-consistent two-component PBE0, in a triple-zeta basis with spin–orbit core potentials on heavy atoms. A light degenerate radical has its first-order lowering instead, and a free F, Cl or Br atom has its hydride's shift plus that lowering (an atom's from the DFT code's built-in PBE atom)."}, "check_against_measurements": "This reaction counts as unchecked, as the check had too few cases like it. On 30 measured exchange enthalpies (nearly all the mean, per ligand, of replacing all of a centre's halides, methyls or hydrides with HF or water), ωB97M-V is off by a mean of 5 kJ/mol (11%), and passes the marks that were set beforehand.", "check_of_the_search": "Of 139 random reactions that were searched again, with 2.5 times the effort and other random starts, 0 of 263 species and 2 of 32 saddles came out over 4 kJ/mol lower. The largest fall in a barrier was 41 kJ/mol (13%). The reaction enthalpies moved by a mean of 0.1 kJ/mol (0.04%). That leaves out 1 whose repeat hadn't ended.", "products_less_reactants": {"enthalpy_at_298_K_kJ_per_mol": {"ωB97M-V": -107.9, "PBE0-D3(BJ)": -105.1, "r²SCAN-D4": -113.3, "ωB97M(2)": -114.5, "CCSD(T)": -112.8}, "agreement": "The 5 values agree on its sign. They span 9 kJ/mol, or 9% of ωB97M-V's.", "its_parts_kJ_per_mol": {"ωB97M-V electronic energy": -94.5, "spin–orbit shift": 0.5, "PBE0-D3(BJ) zero-point energy": -15.8, "heating to 298 K": 1.9}, "PBE0-D3(BJ)_entropy_at_298_K_J_per_mol_K": -21, "ωB97M-V_Gibbs_energy_at_1_bar_kJ_per_mol": {"298 K": -102, "500 K": -99, "700 K": -97}, "D3(BJ)_dispersion's_part_of_PBE0's_value_kJ_per_mol": -3.5}, "barrier": {"path": "One step, in the reactant's spin, in which one molecule of the co-reactant binds to the centre, and passes a hydrogen to the leaving ligand's donor atom. No other mechanism was searched, and one may be faster. Any complex of the two reactants isn't calculated here. Where a Lewis acid meets a base such as NH3 or H2O, the barrier from their complex can be higher by 100 kJ/mol or more.", "search": "It's the lowest found in 16 tries with the learned potential OrbMol-v2, refined in PBE0-D3(BJ). It was followed downhill to both sides in PBE0-D3(BJ) too.", "check_against_measurements": "This kind of step is unchecked, as the check had no such case. A check on 9 measured activation energies (of β-hydride elimination from alkyls of B, Al and Ga, and of the decay of SiH4, Si2H6 and GeH4) missed its marks, as only 5 gave a saddle in PBE0. With ωB97M-V added for such saddles, 9 of the same cases give one, and ωB97M-V is off by a mean of 10 kJ/mol (6.3%), and most on Si2H6, whose saddle lies under its products. Its changes between like molecules are 83% off, and too few are clear for a verdict.", "notes": ["The saddle lies below the separate reactants, which first bind to each other."], "from_the_separate_reactants_to_the_saddle_without_tunnelling": {"enthalpy_at_298_K_kJ_per_mol": {"ωB97M-V": -4.4, "PBE0-D3(BJ)": -12.6, "r²SCAN-D4": -15.2, "ωB97M(2)": -10.0, "CCSD(T)": -1.9}, "agreement": "The 5 values leave its sign open, as at least one is within 4 kJ/mol of zero. They span 13 kJ/mol, or 301% of ωB97M-V's.", "its_parts_kJ_per_mol": {"ωB97M-V electronic energy": 4.1, "spin–orbit shift": 0.4, "PBE0-D3(BJ) zero-point energy": -2.9, "heating to 298 K": -6.0}, "PBE0-D3(BJ)_entropy_at_298_K_J_per_mol_K": -138, "ωB97M-V_Gibbs_energy_at_1_bar_kJ_per_mol": {"298 K": 37, "500 K": 65, "700 K": 92}, "D3(BJ)_dispersion's_part_of_PBE0's_value_kJ_per_mol": -6.4}, "saddle_in_PBE0-D3(BJ)": {"imaginary_wavenumber_cm⁻¹": 1395, "breaking": [{"bond": "N–H", "length_Å": 1.276, "order": 0.45}, {"bond": "W–H", "length_Å": 1.869, "order": 0.35}], "forming": [{"bond": "H–H", "length_Å": 1.081, "order": 0.34}, {"bond": "W–N", "length_Å": 2.086, "order": 0.75}], "moving_hydrogen's_intrinsic_charge_e": 0.23, "centre's_intrinsic_charge_e": 0.73, "atoms_Å": "W 0.000 0.000 0.000; H 0.557 1.297 -1.225; H -1.304 -0.952 0.498; H 0.698 1.235 0.931; H 1.055 -0.826 -1.035; H 0.078 -0.353 1.644; H 0.262 -1.605 0.379; N -1.578 0.755 -1.137; H -0.418 1.018 -1.599; H -2.355 0.161 -1.380; H -1.875 1.720 -1.089"}}, "rates": {"method": "Transition-state theory for this one path, with no tunnelling or recrossing, for a free precursor molecule in 100 Pa of the co-reactant. It's capped where the step or its reverse would outrun the collisions of hard spheres 5 Å across. Where the two bind by over about 90 kJ/mol, most of the precursor can be held as their complex, and reacts more slowly than this. It's the forward rate alone, in the high-pressure limit, so a small molecule at a reactor's pressure can be far slower, and a surface far faster. The rates aren't checked against measurements, and an error of 10 kJ/mol changes one 8-fold at 300 °C. The methods share their entropies, whose error can be tenfold too, and isn't in the spread.", "200 °C": {"log10_of_the_rate_per_s": {"ωB97M-V": 3.3, "PBE0-D3(BJ)": 4.2, "r²SCAN-D4": 4.5, "ωB97M(2)": 3.9, "CCSD(T)": 3.0}, "spread_across_methods_in_powers_of_ten": 1.5, "in_ωB97M-V": {"set_by": "the saddle", "ΔH_kJ_per_mol": -4, "log10_of_the_prefactor_of_exp(−ΔH/RT)_per_s": 2.8}}, "300 °C": {"log10_of_the_rate_per_s": {"ωB97M-V": 3.3, "PBE0-D3(BJ)": 4.0, "r²SCAN-D4": 4.3, "ωB97M(2)": 3.8, "CCSD(T)": 3.1}, "spread_across_methods_in_powers_of_ten": 1.2, "in_ωB97M-V": {"set_by": "the saddle", "ΔH_kJ_per_mol": -3, "log10_of_the_prefactor_of_exp(−ΔH/RT)_per_s": 3.0}}, "400 °C": {"log10_of_the_rate_per_s": {"ωB97M-V": 3.3, "PBE0-D3(BJ)": 3.9, "r²SCAN-D4": 4.1, "ωB97M(2)": 3.8, "CCSD(T)": 3.1}, "spread_across_methods_in_powers_of_ten": 1.0, "in_ωB97M-V": {"set_by": "the saddle", "ΔH_kJ_per_mol": -2, "log10_of_the_prefactor_of_exp(−ΔH/RT)_per_s": 3.1}}}, "species": [{"species": "WH6", "name": "tungsten hexahydride", "formula": "H6W", "spin": "singlet", "starts_relaxed": {"by the learned potential": 16, "by DFT, until clearly higher": 3}, "in_PBE0-D3(BJ)": {"bonds_to_the_centre": [{"ligand": "H", "count": 3, "distances_Å": {"W–H": 1.699}, "bond_order": 0.92, "relaxed_force_constant_N_per_m": 235, "ligand's_intrinsic_charge_e": -0.19}, {"ligand": "H", "count": 3, "distances_Å": {"W–H": 1.651}, "bond_order": 0.85, "relaxed_force_constant_N_per_m": 263, "ligand's_intrinsic_charge_e": -0.03}], "angles_degrees": {"H–W–H": [62, 67, 115, 119]}, "centre's_charge_e": {"intrinsic": 0.66, "Bader": 1.69}, "dipole_moment_D": 1.74, "highest_filled_level_eV": -8.52, "orbital_gap_eV": 6.14, "zero_point_energy_kJ_per_mol": 120.7, "entropy_at_298_K_J_per_mol_K": 251, "strongest_harmonic_infrared_bands_[cm⁻¹,km/mol]": [[888, 145], [1159, 102], [1996, 345], [2017, 117], [2118, 138]], "atoms_Å": "W 0.000 0.000 0.000; H 0.645 0.544 -1.475; H -1.331 -1.045 -0.154; H -0.179 1.207 1.184; H 1.511 -0.596 -0.298; H 1.021 -0.203 1.282; H 0.335 -1.541 0.488"}}, {"species": "NH3", "name": "ammonia", "formula": "H3N", "smiles": "N", "spin": "singlet"}, {"species": "WH5(NH2)", "name": "amidopentahydridotungsten", "formula": "H7NW", "spin": "singlet", "starts_relaxed": {"by the learned potential": 24, "by DFT, until clearly higher": 1}, "in_PBE0-D3(BJ)": {"bonds_to_the_centre": [{"ligand": "H", "count": 2, "distances_Å": {"W–H": 1.671}, "bond_order": 0.8, "relaxed_force_constant_N_per_m": 242, "ligand's_intrinsic_charge_e": -0.08}, {"ligand": "H", "count": 2, "distances_Å": {"W–H": 1.711}, "bond_order": 0.83, "relaxed_force_constant_N_per_m": 224, "ligand's_intrinsic_charge_e": -0.22}, {"ligand": "H", "count": 1, "distances_Å": {"W–H": 1.644}, "bond_order": 0.86, "relaxed_force_constant_N_per_m": 268, "ligand's_intrinsic_charge_e": -0.02}, {"ligand": "NH2", "count": 1, "distances_Å": {"W–N": 1.908}, "bond_order": 1.14, "relaxed_force_constant_N_per_m": 429, "ligand's_intrinsic_charge_e": -0.21}], "angles_degrees": {"H–W–H": [60, 66, 68, 115, 118, 122], "H–W–N": [77, 111, 122]}, "centre's_charge_e": {"intrinsic": 0.84, "Bader": 1.86}, "dipole_moment_D": 3.04, "highest_filled_level_eV": -7.83, "orbital_gap_eV": 5.81, "zero_point_energy_kJ_per_mol": 169.2, "entropy_at_298_K_J_per_mol_K": 292, "strongest_harmonic_infrared_bands_[cm⁻¹,km/mol]": [[498, 128], [1130, 95], [1972, 141], [1987, 127], [2078, 110]], "atoms_Å": "W 0.000 0.000 0.000; H -0.863 -1.202 -0.777; H -1.468 -0.424 0.770; H 0.078 1.604 -0.591; H 0.795 -1.169 -0.840; H 0.134 0.115 -1.662; N 1.495 -0.387 1.119; H 1.573 0.139 1.987; H 2.258 -1.036 1.021"}}, {"species": "H2", "name": "hydrogen", "formula": "H2", "smiles": "[H][H]", "spin": "singlet"}], "run_times": ["search over shapes, conformers and spins, with the learned potential OrbMol-v2, 4 runs (2 to 9 atoms): 10 to 25 s each on 4 vCPUs (AMD EPYC).", "PBE0-D3(BJ) relaxations and vibrations, in the DFT code, 4 runs (2 to 9 atoms): 3 to 243 s each on 4 vCPUs (AMD EPYC).", "single points in four functionals, with PBE0's charges and bond orders, in the DFT code, 5 runs (2 to 11 atoms): 10 to 121 s each on 4 vCPUs (AMD EPYC).", "PBE0 single points without and with spin–orbit coupling, in the DFT code, 5 runs (2 to 11 atoms): 3 to 10 s each on 4 vCPUs (AMD EPYC).", "CCSD(T) in a triple-zeta basis, and MP2 in a quadruple-zeta one, in the DFT code, 2 runs (7 to 9 atoms): 11 to 34 s each on 8 vCPUs (AMD EPYC).", "CCSD(T) in a triple-zeta basis, and MP2 in a quadruple-zeta one, in the DFT code, 2 runs (2 to 4 atoms): 3 s each on 4 vCPUs (AMD EPYC).", "search for the saddle point, with the learned potential OrbMol-v2 (11 atoms): 69 s on 4 vCPUs (Intel Xeon).", "PBE0-D3(BJ) saddle search and vibrations, in the DFT code (11 atoms): 405 s on 4 vCPUs (AMD EPYC).", "CCSD(T) in a triple-zeta basis, and MP2 in a quadruple-zeta one, in the DFT code (11 atoms): 26 s on 16 vCPUs (AMD EPYC)."]}